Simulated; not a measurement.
{"formula": "Tl5LaSe4", "space_group": "C2/m", "property": "orbital make-up of the electronic states", "method": {"name": "r²SCAN+rVV10, with Löwdin's projections of the states", "program": "our DFT code", "known_error": "In our tests on 61 crystals, our DFT code and VASP agreed within 0.05 eV on a centre and 1 point on a share nine times in ten, but another choice of orbitals often changes a share by 10 to 60% of itself, and typically moves a centre by 0.1 eV, or by 0.3 for an early metal's d and 0.7 for a metal's p."}, "notes": ["Our DFT code projects the states on free atoms' orbitals, made orthogonal by Löwdin's method, and our own script averages over energy, so counts and shares are approximate.", "A shell's centre is the mean energy of the middle 80% of its filled states, over all its element's atoms, and its marks are the means around their 10% and 90% points. Its count includes its share of the bonds, so a formally empty shell has one too.", "Energies are from the valence-band top, and states are counted down to −12 eV, or −17 for Tl 6s, Tl 6p, La 5d and Se 4p. A shell may have gaps between its marks, so its centre is a mean and needn't be a level. Weight in a distant band can pull a mark far out, and the centre too.", "The shares of the highest filled and the lowest empty state are means over any states that are degenerate with them. Those within 0.3 eV can differ, since a flatter band nearby can outweigh that state.", "The rest of the states lies in shells that aren't named, such as most elements' outer s, or in no orbital, as between the atoms. Most metals' empty p shells aren't projected on, so their neighbours' counts and shares take in part of that weight.", "The d shell of La is wide enough to take in part of the neighbours' states, so its weight in the filled states can be too high.", "The f shell of La is empty in the free atom, so its count is mixed in from other states, and its weight in the filled states depends much on the projection.", "These states are calculated without spin–orbit coupling, which would split Se 4p and Tl 6p.", "The remaining notes are on the crystal's structure and ground state.", "Without spin–orbit coupling, a narrow gap in r²SCAN+rVV10 of a compound of Sb, Te, Hg or Tl can be too wide as well as too narrow.", "With spin–orbit coupling a gap in r²SCAN+rVV10 is usually too narrow, so it needn't be nearer the real one than the gap without."], "structure": {"cell": {"a": 18.867, "b": 4.41, "c": 8.484, "beta": 116.79}, "sites": [["Tl", "2a", 0, 0, 0], ["Tl", "4i", 0.2898, 0, 0.1829], ["Tl", "4i", 0.3511, 0, 0.7172], ["La", "2c", 0, 0, 0.5], ["Se", "4i", 0.1654, 0, 0.5393], ["Se", "4i", 0.4536, 0, 0.2282]], "relaxed_in": "r²SCAN+rVV10", "starting_structure": "a calculated one from the Alexandria database"}, "values": {"filled_shells": {"Tl 6s": {"electrons_per_atom": 1.7, "centre_eV": -4.95, "lower_mark_eV": -6.6, "upper_mark_eV": -1.1}, "Tl 6p": {"electrons_per_atom": 1.1, "centre_eV": null, "lower_mark_eV": null, "upper_mark_eV": -1.1}, "La 5d": {"electrons_per_atom": 1.8, "centre_eV": null, "lower_mark_eV": null, "upper_mark_eV": -1.1}, "La 4f": {"electrons_per_atom": 0.2, "centre_eV": -1.27, "lower_mark_eV": -3.0, "upper_mark_eV": -0.7}, "Se 4p": {"electrons_per_atom": 4.6, "centre_eV": -1.98, "lower_mark_eV": -4.7, "upper_mark_eV": -0.9}}, "shares_within_0.3_eV_of_the_valence_band_top_percent": {"Se 4p": 56, "Tl 6s": 28, "Tl 6p": 10, "La 5d": 3, "La 4f": 2, "the rest": 1}, "shares_within_0.3_eV_of_the_conduction_band_bottom_percent": {"Tl 6p": 76, "Se 4p": 9, "Tl 6s": 5, "La 5d": 1, "La 4f": 1, "the rest": 9}, "shares_of_the_highest_filled_state_percent": {"Se 4p": 56, "Tl 6s": 35, "Tl 6p": 6, "La 4f": 1, "the rest": 1}, "shares_of_the_lowest_empty_state_percent": {"Tl 6p": 81, "Se 4p": 5, "Tl 6s": 3, "La 4f": 1, "La 5d": 1, "the rest": 10}}, "ground_state": {"method": "r²SCAN+rVV10", "program": "our DFT code", "energy_above_hull_meV_per_atom": 18, "magnetic_order": "none"}, "notes_on_the_results": {"notes": ["Part of Tl 6p lies far down, among the s bands, which pull its lower mark down to −11.9 eV, and can pull its centre too, which comes out at −3.83 eV, so neither is given as a value.", "Part of La 5d lies far down, among the s bands, which pull its lower mark down to −11.3 eV, and can pull its centre too, which comes out at −3.09 eV, so neither is given as a value."]}, "run_times": {"this_property": ["Our DFT code, r²SCAN+rVV10 single point with density of states (10 atoms, 196 k-points, 1,352-point k-mesh for the density of states): 75 s on 16 vCPUs (Intel Xeon)."]}}